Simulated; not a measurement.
{"step": "CCHCHCHC(C)O* + O* → CCHCHCC(C)O* + OH*", "face": "Ir(211)", "about": "Part of a network of reactions for the thermal atomic layer deposition of Ir on itself. The slab was cut from the crystal at rev-vdW-DF2's lattice (a = 3.859 Å), and is 8.5 Å thick, with its lowest 50% of atoms held. It has (111) terraces three atoms wide, between (100) steps. In rev-vdW-DF2's tests of this slab with Cl, CO and an adatom, a finer k-mesh than the energies' moved an energy of adsorption by up to 0.008 eV (0.4%), a wider cell (where the site was the same) by 0.009 eV (0.5%), and more held layers by 0.02 eV (1.2%), where the percentages are of those energies' mean size.", "method": "Plane-wave PAW DFT in our DFT code. rev-vdW-DF2 made the structures and vibrations, from starts that learned potentials proposed, and r²SCAN+rVV10, optB88-vdW and RPBE are single points on those structures. optB88-vdW is close kin to rev-vdW-DF2, so their agreement shows little, and RPBE has no dispersion, so it binds large fragments too weakly. A star marks what is adsorbed. Each fragment is alone in its cell on a clean face, where a film that grows is crowded and rough. Energies are electronic, with no zero-point energy unless they say so. The slab is Ir72, with its lowest 36 atoms held, in a cell of 1.09 nm² by 25 Å, with a dipole correction. Its k-mesh is 2×2 shifted for structures and 3×3 shifted for energies, which are extrapolated from a Gaussian smearing of 0.2 eV. Each energy had a search for lower electronic states. rev-vdW-DF2's also tested for a magnet, and the other methods have spin only where it found one. Wavenumbers are with the slab held still, so by the reduced mass the stretch of a bond to one of its atoms is too low, by up to about half where that atom is much the lighter. Reactants and products are each at their lowest found, and apart, from runs that aren't among those timed here. Atoms count as bonded within 1.22 times the sum of their covalent radii plus 0.1 Å, and hollows of different stacking aren't told apart.", "search": "The learned potential PET-MAD began 18 scans and 40 guesses with the bonds half made, and refined the lowest, which it also tried at 24 other places. Another learned potential climbed from 32 copies of the lowest tops. DFT tried 3 of the lowest paths, and a lower one may exist. Moves between sites and conformers are taken to be faster than the step. One calculator jumped between all these structures, which is the likely cause of any warning on its trajectory's energy.", "known_errors": ["Against 15 barriers of small molecules on Ru, Rh, Ir and NiAl, derived from measurements (three are those of functionals that match molecular beams, one of them RPBE), the mean absolute error was 0.41 eV (46% of the mean size) in rev-vdW-DF2, 0.50 (55%) in r²SCAN+rVV10, 0.35 (39%) in optB88-vdW and 0.16 (18%) in RPBE. On average rev-vdW-DF2 put the 7 from the gas 0.56 eV (77%) too low, the 5 splittings on the surface 0.29 eV (31%) too low and the 3 recombinations 0.28 eV (22%) too high. In rev-vdW-DF2, 29 differences between them of over 0.2 eV (0.87 on average) were 58% off, and 86% had the right sign. So rev-vdW-DF2 missed our pass mark (0.2 eV and 25%, with differences under 50% off and 85% right in sign). RPBE met it. Trends between faces are barely tested. No measured case had a halogen, a precursor or a large ligand, or was on Mo or a silicide.", "A random 162 steps were searched again on PET-MAD alone, about three times as hard and from another seed. In rev-vdW-DF2 its top was over 0.1 eV lower (about 14% of a typical barrier) in 24, and that much higher in 11. Only 10 of the lower ones were converged saddles that lead to the products, and those were at most 0.5 eV lower.", "As a test of the program alone, VASP made r²SCAN+rVV10 single points on the same structures for 1099 steps of smaller fragments without spin. Its barriers differed from our DFT code's by a mean 0.004 eV (0.6% of their mean size), and by at most 0.03."], "outcome": "The top is a saddle that was converged on DFT's forces, with a negative curvature along its mode. DFT relaxations from its two sides gave the structures before and after it. Those could stop at 0.05 eV/Å, so either may be a shelf and no true minimum.", "top_above_the_reactants_eV": {"rev-vdW-DF2": 1.7, "r²SCAN+rVV10": 1.73, "optB88-vdW": 1.77, "RPBE": 1.83, "range": "0.13 eV, 7% of their mean size (0.07 eV without RPBE)"}, "reaction_energy_eV": {"rev-vdW-DF2": 0.16, "r²SCAN+rVV10": 0.08, "optB88-vdW": 0.19, "RPBE": 0.02, "range": "0.17 eV, 151% of their mean size (0.11 eV without RPBE)", "signs": "too near zero to tell"}, "rates": {"about": "By transition-state theory, at kT/h over the highest in free energy of the top and the two sides, with no tunnelling, diffusion or count of equivalent paths. Where two fragments meet, a constant is per site, and is to be multiplied by both coverages. The adsorbate's atoms vibrate harmonically on a rigid slab, with imaginary modes and those under 50 cm⁻¹ raised to that, which understates the entropy of what is loosely bound.", "°C": [200, 300, 400], "forward": {"rev-vdW-DF2_zero_point_change_to_the_top_eV": -0.17, "rev-vdW-DF2_prefactor_over_the_top_at_300_°C_per_s": "1.5e+13", "log10_rate_constant_per_s": {"rev-vdW-DF2": [-3.2, -0.3, 1.8], "r²SCAN+rVV10": [-3.6, -0.6, 1.6], "optB88-vdW": [-3.9, -0.9, 1.3], "RPBE": [-4.5, -1.4, 0.9], "range": [1.3, 1.1, 0.9], "range_without_RPBE": [0.7, 0.6, 0.5]}}, "backward": {"rev-vdW-DF2_zero_point_change_to_the_top_eV": -0.16, "rev-vdW-DF2_prefactor_over_the_top_at_300_°C_per_s": "6.7e+12", "log10_rate_constant_per_s": {"rev-vdW-DF2": [-1.8, 0.8, 2.6], "r²SCAN+rVV10": [-3.1, -0.3, 1.7], "optB88-vdW": [-2.3, 0.4, 2.3], "RPBE": [-4.7, -1.6, 0.6], "range": [2.9, 2.4, 2.0], "range_without_RPBE": [1.3, 1.1, 0.9]}}}, "in_rev-vdW-DF2": {"apart": {"CCHCHCHC(C)O*": "C to 3 Ir (×2); C to 1 Ir (×3)", "O*": "O to 2 Ir", "CCHCHCC(C)O*": "C to 3 Ir (×2); C to 1 Ir (×3)", "OH*": "O to 2 Ir"}, "along_the_path": {"before": {"eV_against_the_top_on_the_structures_mesh": -1.14, "parting_C6–H7_Å": 1.1, "forming_H7–O11_Å": 2.6, "bonded": "C to 3 Ir; C to 1 Ir (×3); C to 4 Ir; O to 2 Ir"}, "top": {"eV_against_the_top_on_the_structures_mesh": 0.0, "parting_C6–H7_Å": 1.37, "forming_H7–O11_Å": 1.31, "bonded": "C to 3 Ir; C to 1 Ir (×2); C to 4 Ir; O to 2 Ir"}, "after": {"eV_against_the_top_on_the_structures_mesh": -0.87, "parting_C6–H7_Å": 2.62, "forming_H7–O11_Å": 0.98, "bonded": "C to 3 Ir; C to 1 Ir (×2); C to 4 Ir; O to 2 Ir"}}, "at_the_top": {"bonds_to_the_slab_Å": {"C1–Ir(s)": [1.96, 1.99, 2.14], "C2–Ir(s)": [2.34], "C6–Ir(s)": [2.12], "C9–Ir(s)": [2.08, 2.15, 2.15, 2.3], "O11–Ir(s)": [1.98, 2.1]}, "own_bonds_Å": {"C1–C2": 1.43, "C2–C4": 1.42, "C4–C6": 1.42, "C6–H7": 1.37, "C6–C8": 1.51, "C8–C9": 1.53, "C8–O10": 1.22}, "bader_charge_e": -1.5, "bader_charges_e": {"C1": -0.39, "C2": -0.06, "C4": -0.0, "C6": -0.26, "C8": 1.01, "C9": -0.45, "O10": -1.07, "O11": -0.81}, "work_function_eV": {"clean": 5.53, "with_it": 5.66}, "d_band_centre_of_the_bonded_atoms_when_clean_eV": -2.06, "largest_move_of_a_slab_atom_Å": 0.22, "wavenumbers_cm-1": "1557i 78 154 167 206 268 289 308 328 366 380 441 455 506 547 574 635 711 743 808 882 904 1000 1057 1134 1173 1225 1298 1372 1426 1645 3010 3057", "structure_Å": "C1 0.00 0.00 0.98; C2 -0.78 -0.99 1.66; H3 -0.24 -1.81 2.15; C4 -2.18 -0.92 1.86; H5 -2.59 -1.72 2.48; C6 -3.09 0.02 1.31; H7 -2.61 1.26 1.69; C8 -4.48 -0.53 1.47; C9 -4.87 -1.43 0.29; O10 -5.23 -0.36 2.41; O11 -1.87 2.33 1.61; Ir(s) -0.83 -1.05 -0.68; Ir(s) -0.52 1.72 0.13; Ir(s) 1.73 -0.16 0.07; Ir(s) -2.91 0.73 -0.67; Ir(s) -3.31 -1.82 -1.35; Ir(s) -5.38 -0.09 -1.30; Ir(s) -6.88 -1.86 0.01; Ir(s) -4.74 -3.56 0.03; Ir(s) -2.66 3.33 0.09"}}, "run_times": ["a search for a fragment's poses with the learned potential PET-MAD (82 atoms): 647 s on 16 vCPUs (AMD EPYC).", "a search for a step's saddles with the learned potential PET-MAD (83 atoms): 1,869 s on 16 vCPUs (AMD EPYC).", "rev-vdW-DF2 search for a saddle and its ends in our DFT code, with the learned potential PET-MAD choosing the steps, 2 runs (83 atoms): 441 to 615 s each on 16 vCPUs (AMD EPYC).", "rev-vdW-DF2 relaxation of a slab in our DFT code (72 atoms): 37 s on 16 vCPUs (AMD EPYC).", "rev-vdW-DF2 single point on a slab in our DFT code, with a search for lower electronic states, 3 runs (72 to 83 atoms): 23 to 816 s each on 16 vCPUs (AMD EPYC, Intel Xeon).", "r²SCAN+rVV10 single point on a slab in our DFT code, with a search for lower electronic states, 2 runs (72 to 83 atoms): 120 to 233 s each on 16 vCPUs (AMD EPYC).", "optB88-vdW single point on a slab in our DFT code, with a search for lower electronic states, 2 runs (72 to 83 atoms): 48 to 87 s each on 16 vCPUs (AMD EPYC, Intel Xeon).", "RPBE single point on a slab in our DFT code, with a search for lower electronic states, 2 runs (72 to 83 atoms): 37 to 76 s each on 16 vCPUs (AMD EPYC).", "searches for saddles and their ends with a learned potential, and not DFT (83 atoms): 23 s on one shared H100.", "rev-vdW-DF2 force constants of an adsorbate by finite differences in our DFT code, 2 runs (83 atoms): 767 to 771 s each on 16 vCPUs (AMD EPYC, Intel Xeon)."]}